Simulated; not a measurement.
{"formula": "La2Zn6Ge3", "space_group": "P-62m", "property": "phonon-limited electrical resistivity", "method": {"name": "An attempt at harmonic phonons and their coupling to the electrons by linear response in r²SCAN, without spin–orbit coupling, and then at the Boltzmann equation, whose result our own script scales to the converged plasma energy", "program": "dft"}, "notes": ["The DFT code relaxed the crystal again in r²SCAN, where its volume is the same. Linear response gave its harmonic phonons and their coupling to the electrons, on a mesh that stands for a supercell 12 Å wide. The electrons' smearing of 0.4 eV, with which the phonons were calculated, can hide a weak charge-density wave. For the sums over the Fermi surface, the phonons and their coupling were interpolated onto a much denser mesh."], "caution": "Some of these results are doubtful; see the notes after them.", "structure": {"cell": {"a": 7.673, "c": 4.136}, "sites": [["La", "2c", "1/3", "2/3", 0], ["Zn", "3f", 0.1873, 0, 0], ["Zn", "3g", 0.7111, 0, 0.5], ["Ge", "3g", 0.377, 0, 0.5]], "relaxed_in": "r²SCAN", "starting_structure": "a measured one from the Crystallography Open Database"}, "values": {"resistivity_300K_microohm_cm": null}, "ground_state": {"method": "r²SCAN", "program": "dft", "energy_above_hull_meV_per_atom": 0, "magnetic_order": "none"}, "notes_on_the_results": {"notes": ["No value is given. It is a semimetal or a poor metal, with a plasma energy of 1.4 eV in r²SCAN, whose few carriers depend too much on the functional and the mesh.", "The run's numbers follow all the same. They may be far off.", "By the Boltzmann equation, phonons give a perfect crystal 104 μΩ cm at 300 K, as the inverse of its mean conductivity. It is 123 in the plane of a and b, and 80.7 along c.", "Carriers, in r²SCAN: a plasma energy of 1.36 eV, 0.12 states per eV per atom at the Fermi level, and a root mean square speed of 0.34 × 10⁶ m/s. The plasma energy is a root mean square over directions. It is 1.26 in the plane of a and b, and 1.55 along c.", "Scattering: λ = 0.21, and λ_tr = 0.21 with each collision counted by how much it turns the current. Half of λ_tr comes from phonons under 11.7 meV. The lifetime, by Drude's formula, is 25.1 fs.", "In μΩ cm, the resistivity is 1207 λ_tr over the square of the plasma energy in eV, times 0.97 for how fully 300 K excites the phonons, and times 0.80 for the rest: the current favours the states that scatter least, and the bands change within kT of the Fermi level. With only the temperature and the phonons' excitation changed, as in Ziman's formula, it rises by 0.350% per K at 300 K, and falls to 19.8 μΩ cm at 77 K, where that formula errs high. Half of the resistivity at 77 K comes from phonons under 10.2 meV.", "The mean free path, weighted by the current, is 14.8 nm. A square wire 8 nm wide along c, the best of three directions at right angles, would have 132 μΩ cm, if its walls scatter every electron diffusely. Wires in other directions may differ: in our two tests on cubic metals, they gave up to 7% more in NiAl, and about twice as much in ReO₃.", "By Drude's formula, the resistivity is scaled from the plasma energy on the Fermi surface's mesh to the converged one. The mean free path isn't scaled, and its change with the mesh isn't given. With an eighth of the points on the mesh for the Fermi surface, the resistivity comes out within 1%, and the wire's differs by under 1%. The density of states on the mesh for the Fermi surface is 7% above the converged one, so λ is probably about as much too high. The figure that is given for the states at the Fermi level is the converged one, and not the mesh's. The phonons' own mesh wasn't refined. At q = (0, 0, 0.5) and q = (0.5, 0, 0.5) in the reciprocal axes of the cell that is given, where a distortion would double the primitive cell, the phonons are merely interpolated, so an instability there could be missed."], "on_the_method": {"known_error": "In our tests it gave 0.35 to 1.6 times the measured resistivities of 37 compounds, and typically 0.85 times. Those runs had passed the checks that this one failed."}}, "run_times": {"this_property": ["r²SCAN single point, 2 runs (11 atoms): 9 s (54 k-points) and 26 s (588 k-points) on 4 vCPUs (AMD EPYC).", "r²SCAN relaxation (11 atoms, 225 k-points, 2 steps): 10 s on 16 vCPUs (AMD EPYC).", "r²SCAN DFPT electron–phonon coupling with its ground state, Boltzmann resistivity and Eliashberg equations (11 atoms, 324 k-points, 12-point q-mesh, 6,144-point fine k- and q-mesh): 56 min on 60 vCPUs (Intel Xeon).", "Together these used 56 vCPU-hours."]}}